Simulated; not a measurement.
{"formula": "CsMnPaSe3", "space_group": "Cmcm", "property": "relaxed structure and formation energy", "method": {"name": "r²SCAN+rVV10", "program": "dft", "known_error": "On compounds of Pa to Cm in our tests, with or without rVV10, it missed over 50 measured formation enthalpies by 0.07 to 0.08 eV per atom and 147 volumes by 2.2% on average. Its competing phases and elements may have used any of our builds. Put on one zero, their energies agreed within 0.13 meV per atom in nine of ten, but about one magnetic run in fifty ended in another state."}, "notes": ["A learned potential took the relaxation's first steps, and DFT finished it. No distortion of lower symmetry was looked for, except any that an order of spins or orbitals brings, so the crystal may be unstable against one.", "The values with spin–orbit coupling rest on a further run, with no atom moved and the spins started along c. All the others leave it out. With Pa to Cm we haven't tested the coupling's effect on the formation energy against measurement, and it can differ much between functionals and between programs.", "The hull is built from a list of measured and predicted phases of these elements, in the same method. Most of those were relaxed by a learned potential and then loosely by DFT, which in a few left the potential's cell as it was.", "In our tests the cohesive energies of 22 transition metals missed by 0.4 eV per atom on average, and a compound carries its elements' errors in proportion.", "In our tests the cohesive energies of Th to Cm missed by up to 1 eV per atom.", "A label such as Se1 counts that element's sites, in the structure's order.", "Our list of phases has no other structure of this formula, so none was compared.", "Few compounds of Pa have been made, so a missing competing phase is likelier than usual.", "A partly filled 5f shell has several states in r²SCAN, and a calculation can end in one that is up to 0.1 eV per atom above the lowest, with another gap and another ranking of the magnetic orders.", "The moments on protactinium are the spins alone, without the orbital moment, which opposes the spin and is usually as large or larger. The real moments on protactinium, and their order, may be quite different, or they may vanish.", "Protactinium has no stable isotope, so this crystal is radioactive.", "r²SCAN+rVV10 can give a metal moments that are too large, or that the real one lacks, and can choose the wrong order."], "caution": "Some of these results are doubtful; see the notes after them.", "values": {"formation_energy_eV_per_atom": -1.413, "energy_above_hull_meV_per_atom": 6, "cohesive_energy_eV_per_atom": 4.61, "band_gap_eV": 0.0, "states_at_fermi_level_per_eV_per_atom": 0.13, "unenhanced_sommerfeld_coefficient_mJ_per_K2_per_mol_of_atoms": 0.31, "density_g_per_cm3": 6.03, "volume_Å3_per_atom": 30.09, "magnetic_order": "ferrimagnetic", "kind_of_order_is_decided_in_this_method": false, "net_moment_μB_per_formula_unit": 3.0, "formation_energy_with_spin_orbit_eV_per_atom": -1.41, "band_gap_with_spin_orbit_eV": 0.0, "states_at_fermi_level_with_spin_orbit_per_eV_per_atom": 0.16, "dimensions_of_bonding": 3, "is_polar": false, "nearest_neighbours_Å": {"Mn–Se": 2.51, "Pa–Se": 2.85, "Cs–Se": 3.59}, "neighbours": {"Cs": "8 Se (2 at 3.59, 4 at 3.71 and 2 at 3.81 Å)", "Mn": "4 Se (2 at 2.51 and 2 at 2.54 Å) and 4 Pa at 3.49 Å [MnSe₄ tetrahedron, angles 107 to 115°]", "Pa": "6 Se (2 at 2.85 and 4 at 2.90 Å) and 4 Mn at 3.49 Å [PaSe₆ octahedron, angles 87 to 93°]", "Se1": "2 Mn at 2.54 Å (113° apart), 2 Pa at 2.85 Å and 2 Cs at 3.59 Å", "Se2": "1 Mn at 2.51 Å, 2 Pa at 2.90 Å and 3 Cs (2 at 3.71 and 1 at 3.81 Å)"}, "lowest_mixture_of_other_formulas": [{"formula": "Cs2Pa2Se5", "space_group": "Cmce", "share_of_atoms": 0.441, "formation_energy_eV_per_atom": -1.666, "structure_is_from": "Alexandria"}, {"formula": "Cs2Mn3Se4", "space_group": "Ibam", "share_of_atoms": 0.309, "formation_energy_eV_per_atom": -1.233, "structure_is_from": "the Materials Project"}, {"formula": "Pa7Se12", "space_group": "P-6", "share_of_atoms": 0.186, "formation_energy_eV_per_atom": -1.629, "structure_is_by_analogy": true}, {"formula": "Mn", "share_of_atoms": 0.064}], "energy_above_that_mixture_meV_per_atom": 6}, "structure": {"cell": {"a": 4.222, "b": 15.73, "c": 10.875}, "sites": [["Cs", "4c", 0, 0.2609, 0.25], ["Mn", "4c", 0, 0.535, 0.25], ["Pa", "4a", 0, 0, 0], ["Se", "4c", 0, 0.9453, 0.25], ["Se", "8f", 0, 0.3792, 0.5558]], "relaxed_in": "r²SCAN+rVV10", "before_relaxation": {"source": "a calculated one from the Alexandria database", "space_group": "Cmcm", "cell": {"a": 4.172, "b": 16.321, "c": 10.775}, "sites": [["Cs", "4c", 0, 0.2588, 0.25], ["Mn", "4c", 0, 0.5315, 0.25], ["Pa", "4a", 0, 0, 0], ["Se", "4c", 0, 0.9434, 0.25], ["Se", "8f", 0, 0.3839, 0.5573]]}}, "notes_on_the_results": {"notes": ["The states at the Fermi level are averaged over about 0.1 eV. Its bands overlap so little that this average may be what gives it most of them, so they and the Sommerfeld coefficient are only rough.", "Through its 4 Se, Mn shares edges with 4 Pa, and corners with 2 Mn (Mn–Se–Mn 113°). Through its 6 Se, Pa shares edges with 4 Mn and 2 Pa, and corners with 2 Pa (Pa–Se–Pa 145°). That count leaves out Cs.", "The formation energy is relative to bcc Cs, antiferromagnetic δ-Mn (lower in r²SCAN+rVV10 than its usual form), tetragonal Pa and trigonal Se.", "The magnetic order is undecided, since the lowest states are too close to rank with confidence.", "It has no gap, as the valence and conduction bands overlap, by at least 0.04 eV. r²SCAN puts the filled 5f levels of protactinium too high and the empty ones too low, which can close a gap, and then makes its magnetic order unreliable.", "With spin–orbit coupling it has no gap, as the valence and conduction bands, of both spins together, overlap by at least 0.02 eV. Without it there is none, as they overlap by at least 0.04 eV. The two overlaps come from different k-points, so a change in them needn't all be the coupling's.", "Its bands, in r²SCAN+rVV10, touch or overlap only slightly, and that functional can close a real gap."]}, "run_times": {"relaxation_and_ground_state": ["The learned potential PET-OMat, first guess at the structure, which DFT may not use (12 atoms): 11 s on 4 vCPUs (AMD EPYC).", "r²SCAN+rVV10 single point (12 atoms, 48 k-points, spin-polarised): 2.4 min on 4 vCPUs (Intel Xeon).", "r²SCAN+rVV10 relaxation (12 atoms, 120 k-points, spin-polarised, 6 steps): 53 s on 16 vCPUs (Intel Xeon).", "r²SCAN+rVV10 single point, 13 runs (spin-polarised): from 18 s (12 atoms, 144 k-points, light settings) to 4.3 min (24 atoms, 90 k-points, light settings) on 16 vCPUs (Intel Xeon), summing to 15 min.", "r²SCAN+rVV10 single point with band energies, 4 runs (12 atoms, 288 k-points, spin-polarised): from 31 s (bands at 8 k-points) to 71 s (bands at 11 k-points) on 16 vCPUs (Intel Xeon), summing to 3.6 min.", "r²SCAN+rVV10 single point with density of states (12 atoms, 81 k-points, 648-point k-mesh for the density of states, spin-polarised): 91 s on 16 vCPUs (Intel Xeon).", "r²SCAN+rVV10+SOC single point with density of states (12 atoms, 81 k-points, 648-point k-mesh for the density of states): 20 min on 16 vCPUs (Intel Xeon).", "r²SCAN+rVV10+SOC single point with band energies (12 atoms, 81 k-points, bands at 18 k-points): 81 s on 16 vCPUs (Intel Xeon).", "Together these used 11 vCPU-hours."]}}